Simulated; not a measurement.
{"formula": "Ca2CrWO6", "space_group": "P-1", "property": "effective masses", "method": {"name": "r²SCAN+U without spin–orbit coupling or phonons, as the bare bands' conductivity masses, averaged over each edge's carriers at 300 K", "program": "The DFT code and BoltzTraP2 26.3.1"}, "notes": ["A carrier's mass is the harmonic mean over directions.", "The distance to the next band is the least at one k-point, among the states within 0.1 eV of the edge.", "A density-of-states mass is that of one band with both spins which would hold as many carriers.", "Spin–orbit coupling on its heavy atoms can change the masses markedly.", "The moments are held in their order, which a real crystal may have lost at 300 K. Another order, even of nearly the same energy, can halve or double a heavy mass.", "These masses can depend strongly on the U, and with the same U two codes differed by a quarter in one of our tests. Real carriers in such a crystal may hop as small polarons, which are left out.", "Coordinates of k are in the reciprocal axes of the conventional cell.", "The remaining notes are on the crystal's structure and ground state.", "The gap in r²SCAN+U may be too narrow, but a U on Mo or W can also open a gap in a crystal that is really a metal.", "The magnetic orders were compared without spin–orbit coupling, which is strong on W, and can change which is lowest.", "r²SCAN+U can choose the wrong magnetic order, or give one to a crystal that really has none.", "With a U, an order of the d orbitals can distort a crystal far more than it really does."], "caution": "Some of these results are doubtful; see the notes after them.", "structure": {"cell": {"a": 5.404, "b": 5.457, "c": 9.398, "alpha": 73.98, "beta": 73.62, "gamma": 60.7}, "sites": [["Ca", "2i", 0.1362, 0.1078, 0.6232], ["Ca", "2i", 0.3539, 0.3874, 0.8763], ["Cr", "2i", 0.2521, 0.2478, 0.2494], ["W", "1a", 0, 0, 0], ["W", "1h", 0.5, 0.5, 0.5], ["O", "2i", 0.1083, 0.5969, 0.1005], ["O", "2i", 0.1446, 0.6537, 0.6514], ["O", "2i", 0.2238, 0.0325, 0.1242], ["O", "2i", 0.2914, 0.4652, 0.3787], ["O", "2i", 0.337, 0.8576, 0.8506], ["O", "2i", 0.4018, 0.9022, 0.3994]], "relaxed_in": "r²SCAN+U (U = 1 eV on Cr and 3 eV on W)", "starting_structure": "a calculated one from the Alexandria database"}, "values": {"electron_mass_mₑ": 0.87, "electron_masses_by_direction_mₑ": {"at 20° from [1−1−1]": 0.56, "at 20° from a": 0.62, "at 26° from the normal to the ac plane": 27}, "electron_density_of_states_mass_mₑ": 1.2, "effective_density_of_conduction_states_at_300_K_per_cm3": 3.1e+19, "conduction_bottom_at": "Γ", "distance_to_the_next_conduction_band_of_its_spin_eV": 0.32, "distance_to_the_conduction_bottom_of_the_other_spin_eV": 0.32, "hole_mass_mₑ": 3.4, "hole_masses_by_direction_mₑ": {"at 4° from the normal to the ac plane": 1.8, "at 10° from a": 4.2, "at 7° from c": 9.7}, "hole_density_of_states_mass_mₑ": 5.5, "effective_density_of_valence_states_at_300_K_per_cm3": 3.2e+20, "valence_top_at": "zone-boundary point k = (0, 0.5, 0)", "distance_to_the_next_valence_band_of_its_spin_eV": 0.01, "distance_to_the_valence_top_of_the_other_spin_eV": 1.32}, "ground_state": {"method": "r²SCAN+U", "program": "dft", "energy_above_hull_meV_per_atom": 41, "magnetic_order": "ferrimagnetic", "kind_of_order_is_decided_in_this_method": false}, "notes_on_the_results": {"notes": ["The remaining notes are on the crystal's structure and ground state.", "The crystal's relaxation began in space group C2/m with 10 atoms in the primitive cell, and didn't keep that symmetry.", "Another structure of this formula, one from the Materials Project in space group P2_1/c, lies 16 meV per atom below the crystal.", "The lowest calculated mixture of competing phases rests on the fitted energy of W, with which that metal's compounds are usually off by 0.1 eV for each of its atoms, and seldom by over 0.3. Alloys and other metal-rich compounds of W are left out in r²SCAN+U, and one of them might lower the mixture.", "The magnetic order is undecided, since the order that was lowest in rougher runs has no final run on this structure.", "The pattern of the opposed spins is in doubt, since the order that was lowest in rougher runs seems to lack a change of structure by which the ground state gained.", "Against the structure on which the magnetic orders were first compared, the lowest one's relaxation strains the crystal by up to 1.5% and shifts atoms by up to 0.08 Å."], "on_the_method": {"known_error": "We have no test on magnets or on bands as narrow as its holes', whose masses depend strongly on the functional and the U, and whose real carriers often hop as small polarons."}}, "run_times": {"this_property": ["r²SCAN+U single point with band energies, 6 runs (20 atoms, 196 k-points, spin-polarised): from 62 s (bands at 268 k-points) to 2.6 min (bands at 320 k-points) on 16 vCPUs, summing to 8.6 min.", "BoltzTraP2, band interpolation and Boltzmann transport (20 atoms, 6 bands, 661 irreducible k-points): 10 s on 4 vCPUs (AMD EPYC).", "Together these used 2.3 vCPU-hours."]}}